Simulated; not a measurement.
{"formula": "VFe2Ni5", "space_group": "Fmm2", "property": "plasma frequency and Fermi velocity", "method": {"name": "r²SCAN", "program": "The DFT code and BoltzTraP2 26.3.1", "known_error": "In our tests on 28 metals, its plasma frequencies missed the measured ones by 13% in the median and were mostly too high, most of all in the magnets Fe and FeSn, at 1.7 and 2.6 times the measured."}, "notes": ["BoltzTraP2 interpolated the bands from 381 irreducible k-points. The sums over the Fermi surface are at 300 K, without spin–orbit coupling. The plasma frequency is Drude's, unscreened. All electrons are taken to have one mean free path λ, which isn't calculated. Correlations that make electrons heavier are left out.", "These are the figures of the magnetic order that is given, and can change much with that order.", "The remaining notes are on the crystal's structure and ground state.", "r²SCAN puts the magnetic metals Cr, Fe and Co too low in energy beside many of their compounds, so one that has been made can seem unstable, most of all where that element is among its competing phases.", "r²SCAN can give a metal moments that are too large, or that the real one lacks, and can choose the wrong order."], "structure": {"cell": {"a": 4.987, "b": 8.182, "c": 8.754}, "sites": [["V", "4a", 0, 0, 0], ["Fe", "8c", 0, 0.2447, 0.3358], ["Ni", "4a", 0, 0, 0.5044], ["Ni", "8b", 0.25, 0.25, 0.0861], ["Ni", "8d", 0.2468, 0, 0.7468]], "relaxed_in": "r²SCAN", "starting_structure": "a calculated one from the Alexandria database"}, "values": {"plasma_frequency_eV": 3.37, "rms_fermi_velocity_1e5_m_per_s": 2.52, "resistivity_times_mean_free_path_1e-16_ohm_m2": 13.1, "lowest_plasma_frequency_eV": 3.11, "highest_plasma_frequency_eV": 3.53, "resistivity_times_mean_free_path_along_best_axis_1e-16_ohm_m2": 11.7, "resistivity_times_mean_free_path_along_worst_axis_1e-16_ohm_m2": 16.6, "spin_polarisation_of_current_percent": 18}, "ground_state": {"method": "r²SCAN", "program": "dft", "energy_above_hull_meV_per_atom": 88, "magnetic_order": "ferrimagnetic"}, "notes_on_the_results": {"notes": ["The plasma frequency is 3.53 eV along b, 3.45 along a and 3.11 along c, with a root mean square of 3.37.", "The resistivity times λ is 11.7 × 10⁻¹⁶ Ω m² along b, 12.0 along a and 16.6 along c, with a harmonic mean of 13.1.", "The mean plasma frequency is 2.59 eV for the majority spin and 2.16 eV for the minority spin, which add in squares. In these sums the two spins have 0.14 and 0.63 states per eV and atom, with root-mean-square velocities of 4.59 and 1.78 × 10⁵ m/s. With one relaxation time, the current's spin polarisation is 18%, in favour of the majority spin."]}, "run_times": {"this_property": ["r²SCAN single point with band energies, 3 runs (8 atoms, 960 k-points, spin-polarised): from 27 s (bands at 160 k-points) to 43 s (bands at 381 k-points) on 16 vCPUs (AMD EPYC), summing to 1.9 min.", "BoltzTraP2, band interpolation and Boltzmann transport, 2 runs (8 atoms): 12 s (13 bands, 381 irreducible k-points) and 14 s (12 bands, 160 irreducible k-points) on 4 vCPUs (Intel Xeon).", "Together these used 32 vCPU-minutes."]}}